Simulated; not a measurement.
{"formula": "C10H6Cl4CuF2N2", "space_group": "P-1", "property": "Bader charges", "method": {"name": "r²SCAN+rVV10, with Bader's analysis of the density", "program": "our DFT code", "known_error": "In our tests on over 100 crystals, our DFT code's and VASP's mean charges of an element differed by 0.01 e in the median, and by about 0.3 e at most, in perchlorates, where our DFT code's match a calculation with all the electrons."}, "notes": ["Sites are numbered by element in the order of the structure's list, and are given only where an element's atoms differ by 0.05 e or more.", "A Bader charge is not an oxidation state: in a salt it's usually smaller, and in an alloy it also counts how the atoms share the space.", "Our own script averages the atoms' charges, and gives any maximum of the density on a bond between two like atoms of a non-metal or metalloid to those atoms.", "The remaining notes are on the crystal's structure and ground state.", "r²SCAN binds monovalent Cu in halides too weakly against divalent Cu and the metal, by 0.3 to 0.5 eV for each Cu atom in our tests against measurement. So it makes the real CuCl, CuBr and CuI unstable, and halides with less Cu too stable.", "Without a U, the gap in r²SCAN+rVV10 of a compound with moments on an open d shell can be several times too narrow.", "r²SCAN+rVV10 can choose the wrong magnetic order, or give one to a crystal that really has none."], "structure": {"cell": {"a": 7.299, "b": 8.711, "c": 10.383, "alpha": 86.92, "beta": 84.3, "gamma": 82.22}, "sites": [["Cu", "2i", 0.1278, 0.3825, 0.1191], ["C", "2i", -0.0078, 0.3497, 0.7242], ["C", "2i", 0.089, 0.2588, 0.6288], ["C", "2i", 0.1356, 0.5581, 0.642], ["C", "2i", 0.2136, 0.318, 0.5367], ["C", "2i", 0.2365, 0.4723, 0.5433], ["C", "2i", 0.2524, 0.0918, 0.9902], ["C", "2i", 0.3331, 0.988, 0.8975], ["C", "2i", 0.3822, 0.2964, 0.8855], ["C", "2i", 0.4434, 0.0435, 0.7941], ["C", "2i", 0.4689, 0.1982, 0.7914], ["N", "2i", 0.018, 0.4985, 0.7315], ["N", "2i", 0.2708, 0.2421, 0.9833], ["H", "2i", 0.1052, 0.6955, 0.2029], ["H", "2i", 0.2869, 0.249, 0.4593], ["H", "2i", 0.3272, 0.5264, 0.4711], ["H", "2i", 0.3116, 0.8671, 0.9072], ["H", "2i", 0.4001, 0.4181, 0.8831], ["H", "2i", 0.4876, 0.0336, 0.2793], ["Cl", "2i", 0.127, 0.0262, 0.1263], ["Cl", "2i", 0.1474, 0.6336, 0.9697], ["Cl", "2i", 0.1536, 0.7524, 0.6454], ["Cl", "2i", 0.3876, 0.3637, 0.2234], ["F", "2i", 0.0599, 0.1103, 0.6263], ["F", "2i", 0.4191, 0.7455, 0.3047]], "relaxed_in": "r²SCAN+rVV10", "starting_structure": "a measured one from the Crystallography Open Database"}, "values": {"mean_charges_e": {"Cu": 1.05, "C": 0.37, "N": -1.29, "H": 0.15, "Cl": -0.41, "F": -0.69}, "charges_of_unlike_sites_e": {"C1": 0.58, "C2": 0.52, "C3": 0.67, "C4": 0.02, "C5": 0.05, "C6": 0.67, "C7": 0.05, "C8": 0.56, "C9": 0.02, "C10": 0.52, "H1": 0.16, "H2": 0.14, "H3": 0.13, "H4": 0.16, "H5": 0.18, "H6": 0.12, "Cl1": -0.2, "Cl2": -0.63, "Cl3": -0.18, "Cl4": -0.63}, "mean_basin_volumes_Å3": {"Cu": 10.8, "C": 9.4, "N": 11.7, "H": 5.7, "Cl": 28.7, "F": 16.3}}, "ground_state": {"method": "r²SCAN+rVV10", "program": "our DFT code", "energy_above_hull_meV_per_atom": 272, "magnetic_order": "antiferromagnetic"}, "notes_on_the_results": {"notes": ["The basins leave out 5% of the cell, where the density is under 0.001 electrons per bohr³."]}, "run_times": {"this_property": ["Our DFT code, r²SCAN+rVV10 single point with Bader charges (50 atoms, 60 k-points, spin-polarised): 4.4 min on 16 vCPUs (Intel Xeon)."]}}